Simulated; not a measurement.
{"film": "amorphous In–Ga–Zn oxide (In:Ga:Zn = 1:4:1)", "defect": "one H in an oxygen vacancy", "method": "Plane-wave PAW DFT in VASP 6.6.1, with the potentials In_d, Ga_d_GW, Zn, O and H, at 450 eV, in a periodic amorphous cell of about 72 metal atoms, made self-consistent at the one k-point (¼, ¼, ¼). Each run begins with a rough one in PBEsol, which in a charged cell gives a BRMIX warning, as it starts from neutral atoms. Every run is a single point at a structure that r²SCAN relaxed in our DFT code, in a cell that a learned potential had quenched. A defect's structure is a minimum from a search about one site. It needn't be the lowest there, nor its charge the stable one. The cell has one defect for about 100 O, and a uniform background cancels any charge. Its O are matched to the perfect film's by the least movement, which also names any vacant site, and a distance from the defect is from the nearest of that site and its H. r²SCAN and LAK are meta-GGAs, and HSE06 is a screened hybrid. A quadrupole coupling, as NMR sees it, is C_Q = eQV_zz/h, where V_zz is the largest principal value in size of the electric field gradient at the nucleus, with the atoms at rest and no spin. η is that tensor's asymmetry, from 0 to 1, and near 1 the sign of C_Q means little. Q is 2.85783 for ²H, −25.58 for ¹⁷O, 772 for ¹¹⁵In, 107 for ⁷¹Ga and 122 for ⁶⁷Zn, in mb (Pyykkö, Mol. Phys. 116, 1328, 2018), the last good to 8%. The cores are frozen, so their polarisation is left out. The atoms described are any H, any hydroxyl's O, the nearest metal to any H on metal and, where electrons are trapped, the nearby metal or pair of metals whose spheres gain most s electrons in r²SCAN. Beside an H, those must also match the metals that hold the electrons in our DFT code. If that leaves no O or no metal, the most changed one is added, which is that within 4 Å whose 1s level the defect moves most, up or down. In, Ga and Zn count as bonded to O within 2.65, 2.35 and 2.5 Å, and to H within 2.45, 2.2 and 2.25, and H to O within 1.3.", "film's_making": "The film is modelled by 8 cubic, periodic and stoichiometric cells of 174 atoms, with no surface and no hydrogen of their own. A learned potential cooled each from a melt, at 10 K/ps from 1,900 to 700 K, at no pressure. r²SCAN relaxed the cells to zero pressure, though a cube keeps a shear stress of about 1 GPa, and aged them: it put a vacancy (neutral, and +2) or a proton at each O, or a hydride beside each metal atom, relaxed, undid that and relaxed again, and kept any form that was over 0.04 eV lower with no O–O or metal–metal bond. A wider search can still find lower ones. A sputtered or ALD film isn't made so, and its structure may differ.", "known_errors": "Against PySCF's r²SCAN with all electrons in 11 small molecules, the gradients at In, Ga and Zn were on average 10 to 12% too small with the usual potentials, and 2 to 4% with semicore ones, which free the next s and p shells. With either they were about 4% too small at O, and 3% too large at H. In four cells of amorphous InGaZnO₄, semicore potentials raised In's by 10%, Ga's by 9% and Zn's by 4%. No value here is corrected for that. In five defects' cells with the usual potentials, a cutoff of 600 eV or four k-points moved an element's in r²SCAN by under 1% on average. No larger cell was tried, and no second code has repeated a film.", "lab_check": "Against seven measured couplings of Zn, Ga and O in crystalline oxides and hydroxides, r²SCAN's median miss was 20%, which misses our bar of 15%, LAK's 20% and HSE06's 18%. r²SCAN's were 20 to 26% too small at three Ga, 43% at the one Zn, and up to 17% too large at three O. With semicore potentials, which we tried afterwards, its median miss was 18%. We found none at In or H, or in a film.", "series": "Quadrupole couplings: single H atoms in oxygen vacancies in amorphous In–Ga–Zn oxide (In:Ga:Zn = 1:4:1)", "cell": {"name": "cell 6, site 136", "atoms_with_no_defect": "In12 Ga48 Zn12 O102", "side_Å": 13.08, "film's_density_g/cm³": 5.53}, "charge": "−1", "hydrogen_is": "H on metal", "metals_about_the_vacant_site_in_the_perfect_film": "InGaZn", "atoms_within_4_Å_of_the_defect_or_described_below,_by_their_numbers_in_this_cell,_xyz_in_Å": "the vacant site: 1.25 -0.79 0.54; H 173: 0.00 0.00 0.00; Ga 57: 1.93 -1.49 -0.55; Zn 71: -0.90 -1.54 0.03; In 3: 2.48 -0.52 1.87; In 10: -1.09 1.43 -0.61; O 85: 0.49 -2.65 -0.67; O 94: -2.23 -0.47 -0.98; O 130: -1.05 1.77 1.64; O 86: 1.96 -0.31 -1.99; O 109: 0.43 2.92 -0.14; O 77: 2.10 1.64 2.06; Ga 46: 0.61 2.57 1.65; O 112: 3.41 -2.63 -1.00; O 82: 1.85 -1.36 3.71; O 134: -0.94 -0.86 3.05; O 104: 3.87 -2.60 1.76; O 160: -0.91 2.15 -2.65; O 74: -2.04 -2.69 1.10; Ga 50: -1.46 0.87 3.14; O 89: 0.52 -4.06 1.82; Zn 62: 2.43 -3.89 1.94; O 116: -3.15 2.00 -0.32; Zn 66: 3.06 1.28 -2.03; Ga 16: 4.81 -2.10 0.10; O 146: 5.18 -0.41 0.98", "about_this_form": ["Its H is bonded as at charge +1, and metals nearby trap the two further electrons. Except in Ga-rich films with no In, such forms nearly always lie over their site's form at +1 in HSE06, even with the Fermi level at the conduction edge."], "nuclei": [{"nucleus": "²H of atom 173", "is": "an H on metal", "neighbours_(and_how_many_O_each_metal_has)": "Zn at 1.79 Å (3 O), In at 1.90 Å (5 O); nearest O at 2.48 and 2.63 Å", "C_Q_MHz": {"r²SCAN": 0.037, "LAK": 0.038, "HSE06": 0.038}, "η": {"r²SCAN": 0.83, "LAK": 0.83, "HSE06": 0.81}}, {"nucleus": "¹⁷O of atom 104", "is": "the most changed O within 4 Å", "neighbours_(and_how_many_O_each_metal_has)": "Zn at 1.94 Å (4 O), Zn at 1.95 Å (5 O), Ga at 1.97 Å (5 O), In at 2.50 Å (4 O)", "from_the_defect_Å": 3.4, "in_the_perfect_film": "Zn at 1.97 Å (4 O), Zn at 2.01 Å (5 O), Ga at 2.01 Å (5 O), In at 2.30 Å (6 O)", "moved_from_there_Å": 0.22, "in_the_perfect_film_in_r²SCAN": {"C_Q_MHz": -2.0, "η": 0.73}, "C_Q_MHz": {"r²SCAN": -3.06, "LAK": -2.93, "HSE06": -3.18}, "η": {"r²SCAN": 0.64, "LAK": 0.6, "HSE06": 0.66}}, {"nucleus": "⁶⁷Zn of atom 71", "is": "the nearest metal to an H on metal", "neighbours": "O at 1.92, 1.94 and 1.98 Å; H at 1.79 Å; nearest metal Ga at 2.89 Å", "from_the_defect_Å": 1.79, "in_the_perfect_film": "O at 1.94, 2.00, 2.03 and 2.03 Å; nearest metal Ga at 2.71 Å", "moved_from_there_Å": 0.62, "in_the_perfect_film_in_r²SCAN": {"C_Q_MHz": -18.5, "η": 0.47}, "C_Q_MHz": {"r²SCAN": 33.3, "LAK": 33.8, "HSE06": 33.6}, "η": {"r²SCAN": 0.27, "LAK": 0.26, "HSE06": 0.28}}, {"nucleus": "¹¹⁵In of atom 3", "is": "a metal with a share of the trapped electrons", "neighbours": "O at 2.12, 2.20, 2.34 and 2.50 Å; nearest metal Ga at 2.67 Å", "from_the_defect_Å": 1.83, "in_the_perfect_film": "O at 2.04, 2.08, 2.16, 2.24, 2.30 and 2.61 Å; nearest metal Zn at 3.09 Å", "moved_from_there_Å": 0.21, "s_electrons_gained_in_r²SCAN": 0.16, "in_the_perfect_film_in_r²SCAN": {"C_Q_MHz": 239, "η": 0.8}, "C_Q_MHz": {"r²SCAN": -392, "LAK": -401, "HSE06": -414}, "η": {"r²SCAN": 0.81, "LAK": 0.77, "HSE06": 0.79}}, {"nucleus": "⁷¹Ga of atom 57", "is": "a metal with a share of the trapped electrons", "neighbours": "O at 1.85, 1.87 and 1.92 Å; nearest metal In at 2.67 Å", "from_the_defect_Å": 1.46, "in_the_perfect_film": "O at 1.82, 1.83, 1.85 and 1.89 Å; nearest metal Zn at 2.71 Å", "moved_from_there_Å": 0.57, "s_electrons_gained_in_r²SCAN": 0.06, "in_the_perfect_film_in_r²SCAN": {"C_Q_MHz": -16.7, "η": 0.61}, "C_Q_MHz": {"r²SCAN": 13.2, "LAK": 14.3, "HSE06": 13.5}, "η": {"r²SCAN": 0.43, "LAK": 0.49, "HSE06": 0.47}}], "other_atoms_within_4_Å": {"columns": "the atom (and its neighbours), its distance from the defect in Å, C_Q in MHz in the perfect film in r²SCAN, the same here in r²SCAN, LAK and HSE06, and η here in r²SCAN", "rows": ["In 10 (5 O and 1 H, was 5 O) 1.90 179 -115 -114 -118 0.83", "O 85 (InGaZn) 2.35 -4.36 4.91 4.52 5.15 0.54", "O 94 (InGa2Zn, was InGaZn) 2.48 5.65 -3.38 -3.24 -3.51 0.70", "O 130 (InGa2) 2.63 5.23 4.67 4.34 4.88 0.38", "O 86 (Ga2Zn) 2.67 4.87 5.23 4.87 5.37 0.47", "O 109 (InGa2) 2.95 4.93 4.85 4.42 5.14 0.20", "O 77 (InGaZn) 2.98 4.54 4.85 4.43 5.08 0.54", "Ga 46 (4 O) 3.12 -17.7 -17.0 -17.0 -17.8 0.66", "O 112 (InGa2) 3.22 6.68 6.33 5.99 6.50 0.22", "O 82 (InGaZn) 3.28 4.64 4.61 4.30 4.81 0.54", "O 134 (Ga3) 3.31 3.75 4.41 4.12 4.59 0.40", "O 160 (In2Ga) 3.54 5.88 6.19 5.68 6.48 0.25", "O 74 (Ga2Zn) 3.55 5.51 6.12 5.76 6.29 0.37", "Ga 50 (4 O) 3.57 -9.0 14.9 14.8 15.4 0.29", "O 89 (InGaZn) 3.59 4.20 5.05 4.77 5.20 0.44", "Zn 62 (4 O) 3.60 -23.3 -26.4 -26.7 -27.5 0.83", "O 116 (InGa2) 3.75 6.11 5.89 5.46 6.13 0.56", "Zn 66 (4 O) 3.76 -21.9 21.5 21.8 21.8 0.93", "Ga 16 (5 O) 3.82 -11.6 -14.0 -14.1 -14.4 0.43", "O 146 (Ga3, was InGa3) 3.97 3.20 4.27 3.99 4.46 0.07"]}, "run_times": ["r²SCAN ground state, with core levels and field gradients, in VASP, 2 runs (174 atoms): 456 to 579 s each on 16 vCPUs (AMD EPYC, Intel Xeon).", "LAK ground state, with core levels and field gradients, in VASP (174 atoms): 679 s on 16 vCPUs (Intel Xeon).", "HSE06 ground state, with core levels and field gradients, in VASP (174 atoms): 2,259 s on 16 vCPUs (Intel Xeon)."]}